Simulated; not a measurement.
{"formula": "TiIrTe4", "space_group": "P2/m", "property": "one free layer's structure and bands, and the energy to peel it off the crystal", "method": {"name": "r²SCAN+rVV10", "program": "dft", "known_error": "In our tests its exfoliation energies lay within the wide scatter of measurements for three crystals and 35% under the one measurement for a fourth, and of gapless layers only graphene has been compared, whose work function it put 0.3 eV too low."}, "notes": ["The layer's values leave out spin–orbit coupling.", "The shortest contact between the crystal's layers is Te–Te.", "The layer was relaxed with about 14 Å of vacuum between its images, keeping its symmetry, and wasn't tested for distortions or unstable vibrations. Its cell is converged to about 0.3% by its stress, with any steps made between relaxations in fixed cells.", "The space group and the ground state are the bulk crystal's, as are the sizes of the errors in the later notes, though their warnings about the method hold for the layer too."], "caution": "Some of these results are doubtful; see the notes after them.", "structure": {"free_layer": {"layer_group_in_its_standard_setting": "p2/m11", "cell": {"a": 3.79, "b": 6.19, "gamma": 90.0}, "columns": ["element", "x", "y", "height_Å"], "atoms": [["Ti", 0.0, 0.0, 0.0], ["Ir", 0.5, 0.5, 0.0], ["Te", 0.5, 0.834, -1.732], ["Te", 0.0, 0.3522, -1.648], ["Te", 0.0, 0.6478, 1.648], ["Te", 0.5, 0.166, 1.732]], "relaxed_in": "r²SCAN+rVV10"}, "bulk_crystal": {"cell": {"a": 6.243, "b": 3.827, "c": 6.732, "beta": 92.06}, "sites": [["Ti", "1a", 0, 0, 0], ["Ir", "1e", 0.5, 0.5, 0], ["Te", "2m", 0.3424, 0, 0.7587], ["Te", "2n", 0.1748, 0.5, 0.2544]], "relaxed_in": "r²SCAN+rVV10", "starting_structure": "a calculated one from the Alexandria database"}}, "values": {"exfoliation_energy_meV_per_Å2": 20.7, "exfoliation_energy_meV_per_atom": 82, "exfoliation_energy_from_a_better_stacking_meV_per_Å2": 21.9, "layer_band_gap_eV": 0.0, "layer_states_at_fermi_level_per_eV_per_atom": 0.45, "layer_work_function_eV": 4.84, "layer_magnetic_order": "none", "layer_thickness_between_outermost_nuclei_Å": 3.46, "layer_strain_when_freed_percent": {"least": -1.0, "greatest": -0.8}, "layer_spacing_in_the_crystal_Å": 6.73, "shortest_contact_between_layers_Å": 4.0}, "ground_state": {"method": "r²SCAN+rVV10", "program": "dft", "energy_above_hull_meV_per_atom": 98, "magnetic_order": "none"}, "notes_on_the_results": {"notes": ["By an estimate from runs of rigid layers, the crystal would gain 1.3 meV/Å² by sliding its layers to another stacking."]}, "run_times": {"this_property": ["r²SCAN+rVV10 single point, 10 runs (6 atoms): from 13 s to 24 s (both of those: 1,350 k-points) on 16 vCPUs (AMD EPYC), summing to 2.8 min.", "r²SCAN+rVV10 single point, 2 runs (6 atoms, 135 k-points, cell with vacuum): 13 to 14 s each on 4 vCPUs (AMD EPYC).", "r²SCAN+rVV10 relaxation in a fixed cell, 4 runs (6 atoms, 135 k-points, cell with vacuum, 4 steps): 11 to 12 s each on 16 vCPUs (AMD EPYC), summing to 45 s.", "r²SCAN+rVV10 single point with band energies (6 atoms, 135 k-points, bands at 176 k-points, cell with vacuum): 13 s on 16 vCPUs (AMD EPYC).", "Together these used 63 vCPU-minutes."]}}